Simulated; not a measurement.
{"formula": "InPO4·2H2O", "space_group": "P2_1/c", "property": "relaxed structure and formation energy", "method": {"name": "r²SCAN", "program": "dft", "known_error": "On oxides and halides in our tests, it missed measured formation enthalpies by 0.07 eV per atom and volumes by 1% on average. Its competing phases and elements may have used one too. Put on one zero, their energies agreed within 0.13 meV per atom in nine of ten, but about one magnetic run in fifty ended in another state."}, "notes": ["The hull is built from a list of measured and predicted phases of these elements, in the same method. Most of those were relaxed by a learned potential and then loosely by DFT, which in a few left the potential's cell as it was.", "The formation energy leaves out zero-point energy, which matters with so much hydrogen.", "A label such as H1 counts that element's sites, in the structure's order.", "The gap in r²SCAN is typically 20 to 30% too narrow, by our tests."], "caution": "Some of these results are doubtful; see the notes after them.", "structure": {"cell": {"a": 5.385, "b": 10.391, "c": 10.084, "beta": 118.81}, "sites": [["In", "4e", 0.1229, 0.1714, 0.2111], ["H", "4e", 0.0869, 0.0394, 0.7419], ["H", "4e", 0.3751, 0.1546, 0.5288], ["H", "4e", 0.3589, 0.5466, 0.2891], ["H", "4e", 0.4035, 0.6857, 0.0258], ["P", "4e", 0.2676, 0.6431, 0.6742], ["O", "4e", 0.06, 0.6666, 0.7362], ["O", "4e", 0.161, 0.7091, 0.5193], ["O", "4e", 0.1506, 0.5501, 0.2402], ["O", "4e", 0.2961, 0.4966, 0.66], ["O", "4e", 0.42, 0.1377, 0.447], ["O", "4e", 0.4413, 0.2011, 0.7146]], "relaxed_in": "r²SCAN", "before_relaxation": {"source": "a measured one from the Crystallography Open Database", "space_group": "P2_1/c", "cell": {"a": 5.451, "b": 10.223, "c": 10.3, "beta": 120.44}, "sites": [["In", "4e", 0.1076, 0.1699, 0.1981], ["H", "4e", 0.162, 0.033, 0.786], ["H", "4e", 0.35, 0.168, 0.506], ["H", "4e", 0.369, 0.54, 0.306], ["H", "4e", 0.451, 0.66, 0.02], ["P", "4e", 0.2715, 0.6499, 0.6822], ["O", "4e", 0.0802, 0.6722, 0.7501], ["O", "4e", 0.1491, 0.7192, 0.5299], ["O", "4e", 0.1921, 0.5449, 0.2896], ["O", "4e", 0.2919, 0.5014, 0.6649], ["O", "4e", 0.382, 0.1354, 0.4381], ["O", "4e", 0.4308, 0.2051, 0.7101]]}}, "values": {"formation_energy_eV_per_atom": -1.663, "energy_above_hull_meV_per_atom": 0, "cohesive_energy_eV_per_atom": 4.34, "band_gap_eV": 4.82, "gap_is_direct": true, "least_direct_gap_eV": 4.82, "density_g_per_cm3": 3.3, "volume_Å3_per_atom": 10.3, "magnetic_order": "none", "dimensions_of_bonding": 3, "is_polar": false, "nearest_neighbours_Å": {"H–O": 0.98, "P–O": 1.54, "In–O": 2.11}, "neighbours": {"In": "6 O at 2.11 to 2.17 Å [InO₆ octahedron, angles 83 to 98°]", "H1, H3 and H4": "1 O at 0.98 to 0.99 Å, facing 1 O at 1.61 to 1.73 Å (O–H···O 163 to 165°)", "H2": "1 O at 0.98 Å, facing 1 O at 1.80 Å (O–H···O 157°)", "P": "4 O at 1.54 Å", "O1, O2, O4 and O6": "1 P at 1.54 Å and 1 In at 2.11 to 2.16 Å (P–O–In 135 to 141°)", "O3 and O5": "2 H at 0.98 to 0.99 Å (106° apart) and 1 In at 2.16 to 2.17 Å"}, "lowest_mixture_of_other_formulas": [{"formula": "InPO4·H2O", "space_group": "P-1", "share_of_atoms": 0.75, "formation_energy_eV_per_atom": -1.863, "structure_is_from": "the Materials Project"}, {"formula": "H2O", "space_group": "Cmc2_1", "share_of_atoms": 0.25, "formation_energy_eV_per_atom": -1.045, "structure_is_from": "the Materials Project"}], "energy_above_that_mixture_meV_per_atom": -4}, "measured": ["Measured at 298 K: a = 5.451 Å, b = 10.223 Å, c = 10.300 Å and β = 120.44° (Sugiyama et al., Acta Crystallographica C, 1999; COD 2008283). The relaxed volume is 0.1% smaller. In the measured cell, the relaxed fractional coordinates put the farthest atom 0.44 Å from its measured place.", "Measured: density 3.294 g/cm³ (β, monoclinic, calculated from X-ray cell).", "Measured on InPH4O6 (Pbca): volume 9.69 Å³/atom (diffraction)."], "notes_on_the_results": {"notes": ["DFT reaches this structure both by itself and after a learned potential has taken the relaxation's first steps. No distortion of lower symmetry was looked for, except any that an order of spins or orbitals brings, so the crystal may be unstable against one.", "The crystal's relaxation moved far from the starting structure.", "Through its 6 O, In shares corners with 4 P. Through its 4 O, P shares corners with 4 In.", "The formation energy is relative to tetragonal In, H₂ molecules, black P (measured enthalpies usually start from red P or else from white P, which lies higher) and O₂ molecules.", "Another structure of this formula, in space group Pbca, lies 1 meV per atom above the crystal, which counts as a tie, and its volume is about 5% smaller.", "The relaxed crystal is itself among the listed phases, one from the Materials Project, and the Materials Project or the COD lists a sample in its space group.", "No moments survive from a start with parallel spins.", "The band gap is direct, at Γ."]}, "run_times": {"relaxation_and_ground_state": ["The learned potential PET-MAD, first guess at the structure, which DFT may not use (48 atoms): 18 s on 4 vCPUs (AMD EPYC).", "r²SCAN single point, 3 runs (48 atoms): from 11 s (24 k-points, spin-polarised) to 18 s (84 k-points) on 16 vCPUs (AMD EPYC), summing to 43 s.", "r²SCAN relaxation, 2 runs (48 atoms): 16 s (24 k-points, 6 steps) and 19 s (12 k-points, 12 steps) on 16 vCPUs (AMD EPYC).", "r²SCAN single point with band energies, 2 runs (48 atoms, 24 k-points): 10 s (bands at 5 k-points) and 23 s (bands at 74 k-points) on 16 vCPUs (AMD EPYC).", "Together these used 31 vCPU-minutes."]}}